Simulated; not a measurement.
{"formula": "La2ZnRhO6", "space_group": "P2_1/c", "property": "surface energy and work function", "of": {"face": "(0 1 0)", "termination": "half a plane of O, with half a plane of O at 0.44 Å, La at 1.35 Å, O at 1.51 Å, ZnRh at 1.61 Å, O at 1.72 Å, La at 1.88 Å, 2 O at 2.81 Å, 2 O at 3.25 Å and La at 4.18 Å beneath it as cut"}, "method": {"name": "r²SCAN on a slab", "program": "dft", "known_error": "In our r²SCAN tests on four faces of Fe and Ni, work functions were 0.25 to 1.0 eV too low, and Fe's mean surface energy matched measurement; other magnets' are untested."}, "notes": ["The slab was started in the crystal's magnetic order, and no other was tried at the face.", "The surface stress is rough: in our test on one face of a metal, it went from 0.8 to 1.9 N/m with the mesh and the thickness.", "The moments are sizes, for each element's outermost atoms, however deep those lie. Each is within a sphere whose radius is about 0.4 of its atom's shortest bond, so a change in that bond at the face changes the value by that alone.", "The cut isn't flat, but goes round some atoms.", "The cut breaks 18.2 La–O (2.44 to 2.78 Å) and 9.1 Zn–O (2.06 to 2.11 Å) bonds per nm², for the two new faces together.", "The slab is bare and stoichiometric. A learned potential (PET-OMat) chose its cut and starting positions, from which r²SCAN relaxed it. A reconstruction may have been missed, and no other thickness was tried.", "The remaining notes are on the crystal's structure and ground state.", "r²SCAN can choose the wrong magnetic order, or give one to a crystal that really has none."], "caution": "Some of these results are doubtful; see the notes after them.", "values": {"surface_energy_J_per_m2": 1.34, "work_function_eV": null, "tensile_surface_stress_averaged_over_directions_N_per_m": -0.1, "outer_atoms_move_out_from_slab_middle_A": {"O": -0.16}, "moment_within_spheres_of_topmost_atoms_μB": {"Rh": 0.73}, "their_moment_within_spheres_in_the_crystal_μB": {"Rh": 0.52}}, "structure": {"cell": {"a": 5.586, "b": 5.672, "c": 9.612, "beta": 125.11}, "sites": [["La", "4e", 0.2369, 0.0471, 0.7486], ["Zn", "2a", 0, 0, 0], ["Rh", "2d", 0.5, 0, 0.5], ["O", "4e", 0.1604, 0.2066, 0.4527], ["O", "4e", 0.2572, 0.7153, 0.4559], ["O", "4e", 0.3394, 0.0186, 0.2549]], "relaxed_in": "r²SCAN", "starting_structure": "a measured one from the Crystallography Open Database", "slab": {"atoms": 40, "thickness_A": 11.3, "surface_cell": {"a": 5.59, "b": 7.86, "gamma": 90.4}}}, "ground_state": {"method": "r²SCAN", "program": "dft", "energy_above_hull_meV_per_atom": 0, "magnetic_order": "ferromagnetic", "kind_of_order_is_decided_in_this_method": false}, "notes_on_the_results": {"notes": ["The crystal has next to no gap, but the slab has one of 0.25 eV, and its Fermi level is taken at the middle of that. So its levels are unreliable, and aren't given as values.", "Another cut of this face gives 1.31 J/m².", "The remaining notes are on the crystal's structure and ground state.", "The magnetic order is undecided, since the lowest states are too close to rank with confidence.", "The gap depends on the order: in r²SCAN and on the same k-points, another state, with opposed spins and no net moment, has a gap of 0.30 eV.", "Without a U, the gap in r²SCAN of a compound with moments on an open d shell can be several times too narrow.", "The ground state leaves out spin–orbit coupling, which is strong on Rh, and can change or remove the moments, and with them the order and any gap."]}, "run_times": {"this_property": ["The learned potential PET-OMat, first guess at the structure, which DFT may not use (20 atoms): 9 s on 4 vCPUs (AMD EPYC).", "The learned potential PET-OMat, screening and relaxations of candidate slabs, 3 runs (at most 96 atoms): from 2.0 min (1 face) to 6.5 min (14 faces) on 16 vCPUs (AMD EPYC), summing to 11 min.", "r²SCAN relaxation in a fixed cell, 4 runs (spin-polarised, cell with vacuum): from 4.9 min (40 atoms, 35 k-points, 14 steps) to 7.8 min (80 atoms, 20 k-points, 9 steps) on 16 vCPUs (AMD EPYC), summing to 24 min.", "r²SCAN relaxation in a fixed cell (40 atoms, 35 k-points, spin-polarised, cell with vacuum, 8 steps): 11 s on one H100 GPU.", "r²SCAN single point, 7 runs (spin-polarised): from 46 s (20 atoms, 840 k-points) to 5.4 min (40 atoms, 100 k-points, cell with vacuum) on 16 vCPUs, summing to 18 min.", "r²SCAN single point (80 atoms, 35 k-points, spin-polarised, cell with vacuum): 10 s on one H100 GPU.", "r²SCAN single point with band energies, 2 runs (40 atoms, 70 k-points, bands at 29 k-points, spin-polarised, cell with vacuum): 4.9 to 6.0 min each on 16 vCPUs (AMD EPYC).", "Together these used 17 vCPU-hours and 20 s of an H100.", "These runs were for 5 cuts of its faces together."]}}